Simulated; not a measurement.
{"formula": "Ba2Pd2SbAs", "space_group": "P-6m2", "property": "optical response and colour of a metal", "method": {"name": "r²SCAN+rVV10", "program": "dft", "known_error": "In our tests on 21 metals, its reflectance near 633 nm missed the measured one by 4 percentage points in the median, but by 19 to 28 in copper, TiN and AuAl₂, and in an earlier test by 38 in VN."}, "notes": ["The spectrum is that of independent particles, without local fields or spin–orbit coupling. The free electrons' damping isn't calculated, but taken as 0.1 eV. The transitions between bands are smeared by 0.1 eV, and their lifetimes, which would smooth peaks and dips, are left out.", "The lowest plasmon is taken as the first energy at which ε₁ rises through zero with an ε₂ under 2, or under 5 if that zero is sharp. The strongest peak of energy loss can lie far higher."], "values": {"unscreened_plasma_energy_of_free_electrons_eV": 4.17, "least_unscreened_plasma_energy_over_polarisations_eV": 0.72, "polarisation_of_plasmon_and_onset": "across c", "lowest_plasmon_eV": 2.92, "interband_onset_eV": null, "width_of_clear_window_above_plasmon_eV": 0.0, "reflectance_percent": {"450 nm": 37, "550 nm": 46, "633 nm": 43, "650 nm": 43}, "permittivity_at_633_nm": {"ε1": 2.6, "ε2": 9.4}, "dip_in_reflectance": {"wavelength_nm": 400, "reflectance_percent": 19}, "interband_ε2": {"0.5 eV": 6.1, "0.75 eV": 11, "1 eV": 21, "1.25 eV": 6.8, "1.5 eV": 4.9, "2 eV": 9.5, "3 eV": 5.2, "5 eV": 6.0}, "colour_CIELAB": {"L*": 73, "a*": -4, "b*": 9, "C*": 10}, "sunlight_absorbed_by_an_opaque_piece_percent": 51, "daylight_through_a_10_nm_film_percent": 45, "width_of_hyperbolic_range_eV": 0.45, "absorption_of_a_small_sphere_in_water_um2_per_um3": {"400 to 700 nm": 30, "700 to 1350 nm": 7.3}, "mean_interband_ε2_from_800_to_2500_nm": 11}, "structure": {"cell": {"a": 4.47, "c": 9.648}, "sites": [["Ba", "2g", 0, 0, 0.233], ["Pd", "1c", "1/3", "2/3", 0], ["Pd", "1f", "2/3", "1/3", 0.5], ["Sb", "1d", "1/3", "2/3", 0.5], ["As", "1e", "2/3", "1/3", 0]], "relaxed_in": "r²SCAN+rVV10", "starting_structure": "a calculated one from the Open Quantum Materials Database"}, "ground_state": {"method": "r²SCAN+rVV10", "program": "dft", "energy_above_hull_meV_per_atom": 14, "magnetic_order": "none"}, "notes_on_the_results": {"notes": ["A reflectance is a flat surface's at normal incidence, and the colour is that of its mirror reflection in daylight. They and ε are means over polarisations. The film is free-standing, and the sunlight is AM1.5G. The sphere is far smaller than the wavelength, and a value for a range is a mean over photon energy. The dip is the lowest clear local minimum from 390 to 750 nm, and its place is only rough.", "The crystal is so anisotropic that the film is calculated from the whole tensor of ε, and not from its mean. The film's value is the daylight that passes through flat grains which are much wider than the wavelength, averaged over all their orientations, for unpolarised light that falls face on. A single crystal 10 nm thick would pass 42 to 50%, depending on its orientation. A film whose grains are far smaller than its thickness would pass 45%, by Bruggeman's effective medium. We haven't tested either model of the grains against a measured film, and grains of a size between them can give a value outside both.", "The free electrons' plasma energy is 4.17 eV (5.1 across c and 0.7 along c). The plasmon is given for light polarised across c, where the crystal conducts best. With the transitions between bands, the lowest plasmon lies at 2.92 eV, where that polarisation's ε₁ rises through zero and ε₂, with the free electrons' part, is 2.1. With such a loss a zero counts only if its width is under a fifth of its energy, and this one's width is 0.47 eV. By axis, the lowest plasmons are: 2.92 eV across c and none under 8 eV (a zero at 0.14 eV is too damped) along c.", "Up to 8 eV, the mean ε₂ of the transitions between bands has local peaks of 23 at 1.0 eV, 9.5 at 2.0 eV and 7.5 at 4.1 eV. For light polarised across c, the ε₂ of the transitions between bands is already over 1 at 0.3 eV, the lowest energy that is looked at, so no onset is given. It is over 1 at the plasmon, so no clear window, in which it would stay under 1, opens there.", "At 633 nm, by axis, ε is −2.0 + 9.0i across c and 12 + 10i along c. Depending on the polarisation, it reflects 46% across c and 39% along c, a contrast of 7 points.", "Between 0.5 and 5 eV, a small sphere of it in water absorbs with its most prominent peak at 2.70 eV, where its cross-section for each volume is 53 μm² per μm³ and ε is −2.0 + 3.3i for the polarisation that absorbs most. The sphere's plasmon needs ε₁ near −3.5 and a small ε₂.", "From 1.07 eV to 1.52 eV the crystal is hyperbolic: ε₁ is negative for one polarisation and positive for another, and in both larger in size than ε₂. The loss matters least at 1.24 eV, where ε is −18 + 11i across c and 11 + 1.4i along c. Its lower end is set by the negative ε₁, and just beyond it ε is −26 + 27i across c. Its upper end is set by the negative ε₁, and just beyond it ε is −7.3 + 7.4i across c. The next widest such range is from 0.48 to 0.73 eV."]}, "run_times": {"this_property": ["r²SCAN+rVV10 single point with independent-particle optics (6 atoms, 500 k-points, 110 bands, k·p interpolation between the k-points): 67 s on 4 vCPUs (AMD EPYC)."]}}